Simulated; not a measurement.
{"formula": "ScRu2SiC", "space_group": "Cmcm", "property": "plasma frequency and Fermi velocity", "method": {"name": "r²SCAN", "program": "The DFT code and BoltzTraP2 26.3.1", "known_error": "In our tests on 28 metals, its plasma frequencies missed the measured ones by 13% in the median and were mostly too high, most of all in the magnets Fe and FeSn, at 1.7 and 2.6 times the measured."}, "notes": ["BoltzTraP2 interpolated the bands from 605 irreducible k-points. The sums over the Fermi surface are at 300 K, without spin–orbit coupling. The plasma frequency is Drude's, unscreened. All electrons are taken to have one mean free path λ, which isn't calculated. Correlations that make electrons heavier are left out."], "caution": "The crystal's structure or ground state is in some doubt; see the notes after the results.", "structure": {"cell": {"a": 3.616, "b": 11.155, "c": 6.994}, "sites": [["Sc", "4c", 0, 0.4579, 0.25], ["Ru", "8f", 0, 0.1615, 0.0532], ["Si", "4c", 0, 0.7344, 0.25], ["C", "4a", 0, 0, 0]], "relaxed_in": "r²SCAN", "starting_structure": "a calculated one from the Alexandria database"}, "values": {"plasma_frequency_eV": 3.32, "rms_fermi_velocity_1e5_m_per_s": 3.4, "resistivity_times_mean_free_path_1e-16_ohm_m2": 16.3, "lowest_plasma_frequency_eV": 3.07, "highest_plasma_frequency_eV": 3.58, "resistivity_times_mean_free_path_along_best_axis_1e-16_ohm_m2": 14.0, "resistivity_times_mean_free_path_along_worst_axis_1e-16_ohm_m2": 18.5}, "ground_state": {"method": "r²SCAN", "program": "dft", "energy_above_hull_meV_per_atom": 49, "magnetic_order": "none"}, "notes_on_the_results": {"notes": ["The plasma frequency is 3.58 eV along c, 3.28 along a and 3.07 along b, with a root mean square of 3.32. On their own k-mesh, these sums have 0.51 states per eV and atom at the Fermi level.", "The resistivity times λ is 14.0 × 10⁻¹⁶ Ω m² along c, 16.9 along a and 18.5 along b, with a harmonic mean of 16.3.", "The remaining notes are on the crystal's structure and ground state.", "Started from a learned potential's guess instead, DFT relaxes the crystal into another form, with space group Cmcm and 13.52 Å³ per atom, which is 17 meV per atom lower, and which the energy above the hull doesn't count."]}, "run_times": {"this_property": ["r²SCAN single point with band energies, 5 runs (10 atoms, 324 k-points): from 7 s (bands at 102 k-points) to 15 s (bands at 320 k-points) on 16 vCPUs (AMD EPYC), summing to 56 s.", "BoltzTraP2, band interpolation and Boltzmann transport, 3 runs (10 atoms, 5 bands): from 4 s (258 irreducible k-points) to 5 s (605 irreducible k-points) on 4 vCPUs (Intel Xeon), summing to 14 s.", "Together these used 16 vCPU-minutes."]}}